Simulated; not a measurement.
{"formula": "TaVRh2", "space_group": "P4/mmm", "property": "optical response and colour of a metal", "method": {"name": "r²SCAN", "program": "dft", "known_error": "In our tests on 21 metals, its reflectance near 633 nm missed the measured one by 4 percentage points in the median, but by 19 to 28 in copper, TiN and AuAl₂, and in an earlier test by 38 in VN."}, "notes": ["The spectrum is that of independent particles, without local fields or spin–orbit coupling. The free electrons' damping isn't calculated, but taken as 0.1 eV. The transitions between bands are smeared by 0.1 eV, and their lifetimes, which would smooth peaks and dips, are left out.", "A reflectance is a flat surface's at normal incidence, and the colour is that of its mirror reflection in daylight. They and ε are means over polarisations. The film is free-standing and has that mean ε, and the sunlight is AM1.5G. The sphere is far smaller than the wavelength, and a value for a range is a mean over photon energy.", "These are the figures of the magnetic order that is given, and can change much with that order. The plasma energy and colour can be far off if the moments are false. Its magnetic order, with its orbitals, has less symmetry than the structure, and so adds to any difference between polarisations. Domains, or warmth, would average that part out.", "The lowest plasmon is taken as the first energy at which ε₁ rises through zero with an ε₂ under 2, or under 5 if that zero is sharp. The strongest peak of energy loss can lie far higher. Over 8 eV ε₁ often grazes zero, so the plasmon can be many eV wide, and another zero could have counted. Its energy hasn't been tested against measurement.", "The remaining notes are on the crystal's structure and ground state.", "r²SCAN can give a metal moments that are too large, or that the real one lacks, and can choose the wrong order."], "caution": "The crystal's structure or ground state is in some doubt; see the notes after the results.", "structure": {"cell": {"a": 3.985, "c": 3.711}, "sites": [["Ta", "1a", 0, 0, 0], ["V", "1c", 0.5, 0.5, 0], ["Rh", "2e", 0, 0.5, 0.5]], "relaxed_in": "r²SCAN", "starting_structure": "a calculated one from the Alexandria database"}, "values": {"unscreened_plasma_energy_of_free_electrons_eV": 4.78, "polarisation_of_plasmon_and_onset": "across c", "lowest_plasmon_eV": 10.01, "interband_onset_eV": null, "reflectance_percent": {"450 nm": 58, "550 nm": 55, "633 nm": 57, "650 nm": 57}, "permittivity_at_633_nm": {"ε1": 3.7, "ε2": 27}, "interband_ε2": {"0.5 eV": 74, "0.75 eV": 44, "1 eV": 35, "1.25 eV": 37, "1.5 eV": 34, "2 eV": 27, "3 eV": 24, "5 eV": 13}, "colour_CIELAB": {"L*": 79, "a*": 2, "b*": -2, "C*": 3}, "sunlight_absorbed_by_an_opaque_piece_percent": 39, "daylight_through_a_10_nm_film_percent": 16, "width_of_hyperbolic_range_eV": null, "absorption_of_a_small_sphere_in_water_um2_per_um3": {"400 to 700 nm": 9.5, "700 to 1350 nm": 4.2}, "mean_interband_ε2_from_800_to_2500_nm": 42}, "ground_state": {"method": "r²SCAN", "program": "dft", "energy_above_hull_meV_per_atom": 32, "magnetic_order": "antiferromagnetic"}, "notes_on_the_results": {"notes": ["The free electrons' plasma energy is 4.78 eV (5.0 across c and 4.2 along c). The plasmon is given for light polarised across c, where the crystal conducts best. That polarisation's ε₁ first rises through zero at 0.83 eV, but with an ε₂ of 39 that is too damped to count as a plasmon. The lowest zero that is sharp, or has little loss, is the plasmon at 10.01 eV.", "For light polarised across c, the ε₂ of the transitions between bands is already over 1 at 0.3 eV, the lowest energy that is looked at, so no onset is given. A clear window, in which it stays under 1 just above the plasmon, is looked for only where the plasmon lies under 5 eV.", "At 633 nm, by axis, ε is 1.5 + 30i across c and 8.1 + 22i along c. Depending on the polarisation, it reflects 59% across c and 51% along c, a contrast of 9 points by the unrounded values.", "The absorption of a small sphere of it in water has no strong, clear peak between 0.5 and 5 eV, but rises to 37 μm² per μm³ by 5 eV. The sphere's plasmon needs ε₁ near −3.5 and a small ε₂.", "From 2.71 eV to 4.36 eV, ε₁ is negative for one polarisation and positive for another, and that is the widest of several such stretches. But to count as hyperbolic it has to be larger in size than ε₂ in both, and no such range is 0.05 eV wide. Within that stretch it comes nearest at 3.48 eV, where ε is −5.5 + 19i across c and 5.5 + 19i along c.", "The order of its spins splits polarisations that the structure makes alike, so its contrast between polarisations and any hyperbolic range may owe something to that order, and aren't given as values.", "The remaining notes are on the crystal's structure and ground state.", "In its magnetic order, a distortion strains the crystal by up to 0.8%, which is averaged out in the structure that is given."]}, "run_times": {"this_property": ["r²SCAN single point with independent-particle optics (8 atoms, 800 k-points, 200-point k-mesh for the optics, 139 bands, k·p interpolation between the k-points, spin-polarised): 56 s on 16 vCPUs (AMD EPYC)."]}}